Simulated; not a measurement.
{"series": "Hf0.5Zr0.5O2 with 2n Y on cation sites and n anion vacancies, in a cell of 32 formula units, stress-free", "what_changes": "the number n", "about": "These values are gathered from the members' own records, and the series may have further members that aren't given here. A pair of members is compared in the methods that have both. The methods disagree on it if two put it in opposite orders, each by more than any stated margin, and it's otherwise too close to tell if one is within that margin. Signs are counted likewise. A percentage is null where the mean size is within the margin. Agreement between methods doesn't show that they're right.", "quantities": [{"quantity": "the monoclinic (P2₁/c) phase's energy over the polar phase's, in meV per formula unit", "methods_and_checks": ["DFT, from structures that the learned potential PET-MAD proposed. Each semilocal functional has its own relaxations, and any other method is a single point on those of r²SCAN+rVV10. The nearest checks against measurements follow, for r²SCAN+rVV10. The tetragonal phase's energy over the monoclinic's at 0 K, against the heats of that change in hot HfO2 and ZrO2: 28% too high on 2 values (mark 30%); the change is 98% off. This missed our marks. Whether the dopants with which one lab found a high remanent polarisation (Y, La, Sr, Ba, Nd, Sm and Er) favour polar over monoclinic HfO2, at 6.25%, more than those with a low one (Al, Ga, In, Mg, Co and Ni): 42 of 42 pairs go the right way. This met our marks. The order within either group wasn't tested. Which way HfO2's phases move with more Y, Sr, Ba, Mg or Ce, against experiment: 5 of 6 go the right way. This met our marks. The wrong one is Mg's."], "members": [{"member": "n = 0 (Hf16Zr16O64)", "r²SCAN+rVV10": -38.9, "r²SCAN": -55.7, "PBEsol": -56.4, "LDA": -44.2, "HSE06": -65.6}, {"member": "n = 1 (Hf15Zr15Y2O63)", "r²SCAN+rVV10": -28.1, "r²SCAN": -45.9, "PBEsol": -46.0, "LDA": -32.3, "HSE06": -59.2}, {"member": "n = 2 (Hf14Zr14Y4O62)", "r²SCAN": -29.3, "PBEsol": -29.1, "LDA": -15.0, "HSE06": -39.8}, {"member": "n = 3 (Hf13Zr13Y6O61)", "note": "Its own record lists a doubt. The cell that is listed as the polar phase is strongly distorted, and lies 25% of the way to the antipolar phase. Of two searches for the stress-free polar phase, before any neutral vacancy was added, the less distorted cell was kept, which lay 25% of the way to another phase or variant. The other, at 39%, was 24 meV per formula unit lower in r²SCAN+rVV10.", "r²SCAN": -25.6, "PBEsol": -25.1, "LDA": -8.2, "HSE06": -37.3}]}, {"quantity": "the tetragonal (P4₂/nmc) phase's energy over the polar phase's, in meV per formula unit", "methods_and_checks": ["DFT, from structures that the learned potential PET-MAD proposed. Each semilocal functional has its own relaxations, and any other method is a single point on those of r²SCAN+rVV10. The nearest checks against measurements follow, for r²SCAN+rVV10. The tetragonal phase's energy over the monoclinic's at 0 K, against the heats of that change in hot HfO2 and ZrO2: 28% too high on 2 values (mark 30%); the change is 98% off. This missed our marks. Whether the dopants with which one lab found a high remanent polarisation (Y, La, Sr, Ba, Nd, Sm and Er) favour polar over monoclinic HfO2, at 6.25%, more than those with a low one (Al, Ga, In, Mg, Co and Ni): 42 of 42 pairs go the right way. This met our marks. The order within either group wasn't tested. Which way HfO2's phases move with more Y, Sr, Ba, Mg or Ce, against experiment: 5 of 6 go the right way. This met our marks. The wrong one is Mg's."], "members": [{"member": "n = 0 (Hf16Zr16O64)", "r²SCAN+rVV10": 53.9, "r²SCAN": 56.4, "PBEsol": 50.5, "LDA": 39.2, "HSE06": 54.2}, {"member": "n = 1 (Hf15Zr15Y2O63)", "r²SCAN+rVV10": 19.3, "r²SCAN": 24.9, "PBEsol": 18.1, "LDA": 1.6, "HSE06": 22.7}, {"member": "n = 2 (Hf14Zr14Y4O62)", "PBEsol": -16.3, "LDA": -33.1, "HSE06": -11.6}, {"member": "n = 3 (Hf13Zr13Y6O61)", "note": "In r²SCAN+rVV10 the tetragonal cell is nearer to the cubic phase than to the tetragonal one. Its own record lists a doubt. The cell that is listed as the polar phase is strongly distorted, and lies 25% of the way to the antipolar phase. Of two searches for the stress-free polar phase, before any neutral vacancy was added, the less distorted cell was kept, which lay 25% of the way to another phase or variant. The other, at 39%, was 24 meV per formula unit lower in r²SCAN+rVV10. The cell that is listed as tetragonal is so only on average. It has distorted with the cell's own period, and only 62% of the Hf and Zr that could have eight bonds keep them. An undistorted tetragonal phase would lie higher.", "r²SCAN": -69.0, "PBEsol": -70.4, "LDA": -86.2, "HSE06": -69.5}]}, {"quantity": "the polar phase's gap, in eV", "methods_and_checks": ["DFT, from structures that the learned potential PET-MAD proposed. Each semilocal functional has its own relaxations, and any other method is a single point on those of r²SCAN+rVV10. The gap counts a defect's level. The nearest checks against measurements follow. The HSE06 gap, against a film of Hf0.5Zr0.5O2: 6% too high on 1 value (mark 10%). This met our marks."], "members": [{"member": "n = 0 (Hf16Zr16O64)", "r²SCAN+rVV10": 4.58, "r²SCAN": 4.58, "PBEsol": 4.03, "LDA": 4.05, "HSE06": 5.72}, {"member": "n = 1 (Hf15Zr15Y2O63)", "r²SCAN+rVV10": 3.79, "r²SCAN": 3.87, "PBEsol": 3.39, "LDA": 3.35, "HSE06": 4.9}, {"member": "n = 2 (Hf14Zr14Y4O62)", "r²SCAN+rVV10": 4.18, "r²SCAN": 4.22, "PBEsol": 3.75, "LDA": 3.74, "HSE06": 5.31}, {"member": "n = 3 (Hf13Zr13Y6O61)", "note": "Its own record lists a doubt. The cell that is listed as the polar phase is strongly distorted, and lies 25% of the way to the antipolar phase. Of two searches for the stress-free polar phase, before any neutral vacancy was added, the less distorted cell was kept, which lay 25% of the way to another phase or variant. The other, at 39%, was 24 meV per formula unit lower in r²SCAN+rVV10.", "r²SCAN+rVV10": 4.24, "r²SCAN": 4.28, "PBEsol": 3.76, "LDA": 3.74, "HSE06": 5.35}], "agreement": {"margin": 0.03, "all methods": {"on_each_member's_sign": {"agree": 4, "disagree": 0}, "on_each_pair's_order": {"agree": 5, "disagree": 0, "too_close_to_tell": 1}}, "r²SCAN against r²SCAN+rVV10": {"on_each_member's_sign": {"agree": 4, "disagree": 0}, "on_each_pair's_order": {"agree": 6, "disagree": 0}, "mean_difference": 0.04, "mean_absolute_difference_as_percent_of_the_mean_size": 1.0, "mean_absolute_difference_in_changes_between_members_as_percent_of_their_mean_size": 9.9}, "PBEsol against r²SCAN+rVV10": {"on_each_member's_sign": {"agree": 4, "disagree": 0}, "on_each_pair's_order": {"agree": 5, "disagree": 0, "too_close_to_tell": 1}, "mean_difference": -0.465, "mean_absolute_difference_as_percent_of_the_mean_size": 11.1, "mean_absolute_difference_in_changes_between_members_as_percent_of_their_mean_size": 20.6}, "LDA against r²SCAN+rVV10": {"on_each_member's_sign": {"agree": 4, "disagree": 0}, "on_each_pair's_order": {"agree": 5, "disagree": 0, "too_close_to_tell": 1}, "mean_difference": -0.477, "mean_absolute_difference_as_percent_of_the_mean_size": 11.4, "mean_absolute_difference_in_changes_between_members_as_percent_of_their_mean_size": 13.6}, "HSE06 against r²SCAN+rVV10": {"on_each_member's_sign": {"agree": 4, "disagree": 0}, "on_each_pair's_order": {"agree": 6, "disagree": 0}, "mean_difference": 1.12, "mean_absolute_difference_as_percent_of_the_mean_size": 26.7, "mean_absolute_difference_in_changes_between_members_as_percent_of_their_mean_size": 4.5}}}, {"quantity": "the barrier to uniform reversal by the tetragonal structure, in meV per formula unit", "methods_and_checks": ["DFT, from structures that the learned potential PET-MAD proposed. Each semilocal functional has its own relaxations, and any other method is a single point on those of r²SCAN+rVV10. A barrier is its top over the starting state, so it leaves out the larger climb from any lower structure on the way. Barriers have no measured values. The nearest checks against measurements follow, for r²SCAN+rVV10. The steepest slope of a uniform reversal's energy against its polarisation, on the route where it's least, against the coercive fields along c of (111) HfO2 films with Ce, Y or Zr: 7.7 times as large on 5 values (mark 50%). This missed our marks. Films switch by nuclei and moving walls."], "members": [{"member": "n = 0 (Hf16Zr16O64)", "r²SCAN+rVV10": 62.2, "r²SCAN": 61.1, "PBEsol": 59.2, "LDA": 56.9, "HSE06": 59.4}, {"member": "n = 1 (Hf15Zr15Y2O63)", "r²SCAN+rVV10": 46.5, "r²SCAN": 47.6, "PBEsol": 43.9, "LDA": 39.4, "HSE06": 44.7}, {"member": "n = 2 (Hf14Zr14Y4O62)", "note": "No value, as the reversed state relaxed to a structure nearer to the tetragonal phase."}, {"member": "n = 3 (Hf13Zr13Y6O61)", "note": "No value, as the reversed state distorted past our own limits for counting it as that phase, or changed its variant."}], "agreement": {"margin": 2.0, "all methods": {"on_each_member's_sign": {"agree": 2, "disagree": 0}, "on_each_pair's_order": {"agree": 1, "disagree": 0}}, "r²SCAN against r²SCAN+rVV10": {"on_each_member's_sign": {"agree": 2, "disagree": 0}, "on_each_pair's_order": {"agree": 1, "disagree": 0}, "mean_difference": 0.0, "mean_absolute_difference_as_percent_of_the_mean_size": 2.0, "mean_absolute_difference_in_changes_between_members_as_percent_of_their_mean_size": 14.0}, "PBEsol against r²SCAN+rVV10": {"on_each_member's_sign": {"agree": 2, "disagree": 0}, "on_each_pair's_order": {"agree": 1, "disagree": 0}, "mean_difference": -2.8, "mean_absolute_difference_as_percent_of_the_mean_size": 5.2, "mean_absolute_difference_in_changes_between_members_as_percent_of_their_mean_size": 2.5}, "LDA against r²SCAN+rVV10": {"on_each_member's_sign": {"agree": 2, "disagree": 0}, "on_each_pair's_order": {"agree": 1, "disagree": 0}, "mean_difference": -6.2, "mean_absolute_difference_as_percent_of_the_mean_size": 11.4, "mean_absolute_difference_in_changes_between_members_as_percent_of_their_mean_size": 11.5}, "HSE06 against r²SCAN+rVV10": {"on_each_member's_sign": {"agree": 2, "disagree": 0}, "on_each_pair's_order": {"agree": 1, "disagree": 0}, "mean_difference": -2.3, "mean_absolute_difference_as_percent_of_the_mean_size": 4.2, "mean_absolute_difference_in_changes_between_members_as_percent_of_their_mean_size": 6.4}}}, {"quantity": "the barrier to uniform reversal across the cation planes, in meV per formula unit", "methods_and_checks": ["DFT, from structures that the learned potential PET-MAD proposed. Each semilocal functional has its own relaxations, and any other method is a single point on those of r²SCAN+rVV10. A barrier is its top over the starting state, so it leaves out the larger climb from any lower structure on the way. Barriers have no measured values. The nearest checks against measurements follow, for r²SCAN+rVV10. The steepest slope of a uniform reversal's energy against its polarisation, on the route where it's least, against the coercive fields along c of (111) HfO2 films with Ce, Y or Zr: 7.7 times as large on 5 values (mark 50%). This missed our marks. Films switch by nuclei and moving walls."], "members": [{"member": "n = 0 (Hf16Zr16O64)", "r²SCAN+rVV10": 148.2, "r²SCAN": 161.8, "PBEsol": 152.4, "LDA": 148.3, "HSE06": 181.5}, {"member": "n = 1 (Hf15Zr15Y2O63)", "r²SCAN+rVV10": 146.7, "r²SCAN": 158.2, "PBEsol": 148.8, "LDA": 146.3, "HSE06": 176.8}, {"member": "n = 2 (Hf14Zr14Y4O62)", "note": "Its own record lists a doubt. In LDA, the reversed state of the route across the cation planes relaxed to a structure nearer to the cubic phase.", "r²SCAN+rVV10": 167.5, "r²SCAN": 175.2, "PBEsol": 164.2, "HSE06": 191.6}, {"member": "n = 3 (Hf13Zr13Y6O61)", "note": "No value, as the reversed state relaxed to a structure nearer to the tetragonal phase."}], "agreement": {"margin": 2.0, "all methods": {"on_each_member's_sign": {"agree": 3, "disagree": 0}, "on_each_pair's_order": {"agree": 2, "disagree": 0, "too_close_to_tell": 1}}, "r²SCAN against r²SCAN+rVV10": {"on_each_member's_sign": {"agree": 3, "disagree": 0}, "on_each_pair's_order": {"agree": 2, "disagree": 0, "too_close_to_tell": 1}, "mean_difference": 10.9, "mean_absolute_difference_as_percent_of_the_mean_size": 7.1, "mean_absolute_difference_in_changes_between_members_as_percent_of_their_mean_size": 28.4}, "PBEsol against r²SCAN+rVV10": {"on_each_member's_sign": {"agree": 3, "disagree": 0}, "on_each_pair's_order": {"agree": 2, "disagree": 0, "too_close_to_tell": 1}, "mean_difference": 1.0, "mean_absolute_difference_as_percent_of_the_mean_size": 2.1, "mean_absolute_difference_in_changes_between_members_as_percent_of_their_mean_size": 36.1}, "HSE06 against r²SCAN+rVV10": {"on_each_member's_sign": {"agree": 3, "disagree": 0}, "on_each_pair's_order": {"agree": 2, "disagree": 0, "too_close_to_tell": 1}, "mean_difference": 29.2, "mean_absolute_difference_as_percent_of_the_mean_size": 18.9, "mean_absolute_difference_in_changes_between_members_as_percent_of_their_mean_size": 44.2}, "LDA against r²SCAN+rVV10": {"on_each_member's_sign": {"agree": 2, "disagree": 0}, "on_each_pair's_order": {"agree": 0, "disagree": 0, "too_close_to_tell": 1}, "mean_difference": -0.15, "mean_absolute_difference_as_percent_of_the_mean_size": 0.2, "mean_absolute_difference_in_changes_between_members_as_percent_of_their_mean_size": null}}}, {"quantity": "the barrier on the lowest free path found, in meV per formula unit", "methods_and_checks": ["DFT, from structures that the learned potential PET-MAD proposed. Each semilocal functional has its own relaxations, and any other method is a single point on those of r²SCAN+rVV10. A barrier is its top over the starting state, so it leaves out the larger climb from any lower structure on the way. On a free path the rows of atoms needn't reverse in step, so its barrier depends on the cell's size. The main method is r²SCAN+rVV10. The other methods have only the saddle that is highest in the main one. Barriers have no measured values. The nearest checks against measurements follow, for r²SCAN+rVV10. The steepest slope of a uniform reversal's energy against its polarisation, on the route where it's least, against the coercive fields along c of (111) HfO2 films with Ce, Y or Zr: 7.7 times as large on 5 values (mark 50%). This missed our marks. Films switch by nuclei and moving walls."], "members": [{"member": "n = 0 (Hf16Zr16O64)", "r²SCAN+rVV10": 56.8, "r²SCAN": 61.4, "PBEsol": 56.3, "LDA": 55.9}, {"member": "n = 1 (Hf15Zr15Y2O63)", "r²SCAN+rVV10": 40.9, "r²SCAN": 41.2, "PBEsol": 38.3, "LDA": 33.9, "HSE06": 39.0}, {"member": "n = 2 (Hf14Zr14Y4O62)", "note": "Not every route had a reversed state to search towards.", "r²SCAN+rVV10": 68.7, "r²SCAN": 66.1, "PBEsol": 62.8, "LDA": 67.9, "HSE06": 66.8}, {"member": "n = 3 (Hf13Zr13Y6O61)", "note": "No value, for a reason that its own record gives."}]}, {"quantity": "the polarisation that reverses by the tetragonal structure, in μC/cm²", "methods_and_checks": ["DFT, from structures that the learned potential PET-MAD proposed. Each semilocal functional has its own relaxations, and any other method is a single point on those of r²SCAN+rVV10. The nearest checks against measurements follow, for r²SCAN+rVV10. The polarisation by the tetragonal route, against spontaneous ones inferred from Y-doped HfO2 films: 12% off on 3 values (mark 20%). This met our marks. That polarisation, against √3 times the remanent one of (111) HfO2 films with Ce, Y or Zr: 2.1 times as large on 5 values (mark 20%); the changes are 46% off; 2 of 2 go the right way. This missed our marks. A remanent value counts only the part of a film that is polar and switches."], "members": [{"member": "n = 0 (Hf16Zr16O64)", "r²SCAN+rVV10": 53.8, "r²SCAN": 52.0, "PBEsol": 54.5, "LDA": 56.7}, {"member": "n = 1 (Hf15Zr15Y2O63)", "r²SCAN+rVV10": 48.8, "r²SCAN": 47.1, "PBEsol": 49.4, "LDA": 51.2}, {"member": "n = 2 (Hf14Zr14Y4O62)", "note": "No value, as the reversed state relaxed to a structure nearer to the tetragonal phase."}, {"member": "n = 3 (Hf13Zr13Y6O61)", "note": "No value, as the reversed state distorted past our own limits for counting it as that phase, or changed its variant."}], "agreement": {"margin": 0.3, "all methods": {"on_each_member's_sign": {"agree": 2, "disagree": 0}, "on_each_pair's_order": {"agree": 1, "disagree": 0}}, "r²SCAN against r²SCAN+rVV10": {"on_each_member's_sign": {"agree": 2, "disagree": 0}, "on_each_pair's_order": {"agree": 1, "disagree": 0}, "mean_difference": -1.75, "mean_absolute_difference_as_percent_of_the_mean_size": 3.4, "mean_absolute_difference_in_changes_between_members_as_percent_of_their_mean_size": 2.0}, "PBEsol against r²SCAN+rVV10": {"on_each_member's_sign": {"agree": 2, "disagree": 0}, "on_each_pair's_order": {"agree": 1, "disagree": 0}, "mean_difference": 0.65, "mean_absolute_difference_as_percent_of_the_mean_size": 1.3, "mean_absolute_difference_in_changes_between_members_as_percent_of_their_mean_size": 2.0}, "LDA against r²SCAN+rVV10": {"on_each_member's_sign": {"agree": 2, "disagree": 0}, "on_each_pair's_order": {"agree": 1, "disagree": 0}, "mean_difference": 2.65, "mean_absolute_difference_as_percent_of_the_mean_size": 5.2, "mean_absolute_difference_in_changes_between_members_as_percent_of_their_mean_size": 10.0}}}, {"quantity": "the polarisation that reverses across the cation planes, in μC/cm²", "methods_and_checks": ["DFT, from structures that the learned potential PET-MAD proposed. Each semilocal functional has its own relaxations, and any other method is a single point on those of r²SCAN+rVV10. The nearest checks against measurements follow, for r²SCAN+rVV10. The polarisation by the tetragonal route, against spontaneous ones inferred from Y-doped HfO2 films: 12% off on 3 values (mark 20%). This met our marks. That polarisation, against √3 times the remanent one of (111) HfO2 films with Ce, Y or Zr: 2.1 times as large on 5 values (mark 20%); the changes are 46% off; 2 of 2 go the right way. This missed our marks. A remanent value counts only the part of a film that is polar and switches."], "members": [{"member": "n = 0 (Hf16Zr16O64)", "r²SCAN+rVV10": 67.3, "r²SCAN": 68.5, "PBEsol": 67.0, "LDA": 66.7}, {"member": "n = 1 (Hf15Zr15Y2O63)", "r²SCAN+rVV10": 66.4, "r²SCAN": 67.7, "PBEsol": 66.4, "LDA": 66.4}, {"member": "n = 2 (Hf14Zr14Y4O62)", "note": "Its own record lists a doubt. In LDA, the reversed state of the route across the cation planes relaxed to a structure nearer to the cubic phase.", "r²SCAN+rVV10": 70.7, "r²SCAN": 71.0, "PBEsol": 70.6}, {"member": "n = 3 (Hf13Zr13Y6O61)", "note": "No value, as the reversed state relaxed to a structure nearer to the tetragonal phase."}], "agreement": {"margin": 0.3, "all methods": {"on_each_member's_sign": {"agree": 3, "disagree": 0}, "on_each_pair's_order": {"agree": 2, "disagree": 0, "too_close_to_tell": 1}}, "r²SCAN against r²SCAN+rVV10": {"on_each_member's_sign": {"agree": 3, "disagree": 0}, "on_each_pair's_order": {"agree": 3, "disagree": 0}, "mean_difference": 0.933, "mean_absolute_difference_as_percent_of_the_mean_size": 1.4, "mean_absolute_difference_in_changes_between_members_as_percent_of_their_mean_size": 23.3}, "PBEsol against r²SCAN+rVV10": {"on_each_member's_sign": {"agree": 3, "disagree": 0}, "on_each_pair's_order": {"agree": 3, "disagree": 0}, "mean_difference": -0.133, "mean_absolute_difference_as_percent_of_the_mean_size": 0.2, "mean_absolute_difference_in_changes_between_members_as_percent_of_their_mean_size": 7.0}, "LDA against r²SCAN+rVV10": {"on_each_member's_sign": {"agree": 2, "disagree": 0}, "on_each_pair's_order": {"agree": 0, "disagree": 0, "too_close_to_tell": 1}, "mean_difference": -0.3, "mean_absolute_difference_as_percent_of_the_mean_size": 0.4, "mean_absolute_difference_in_changes_between_members_as_percent_of_their_mean_size": 66.7}}}]}